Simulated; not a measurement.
{"formula": "Sc6SiBi2", "space_group": "P-62m", "property": "electric field gradients and quadrupole couplings", "method": {"name": "r²SCAN", "program": "dft", "known_error": "In our tests on 74 crystals, none a known magnet or with a U, 83 quadrupole couplings lay typically 10% from the measured ones, but small ones can be far off, and in four salts with nearly degenerate d orbitals Fe's Mössbauer splittings were mostly 1.6 to 3 times too large."}, "notes": ["The gradients are for atoms at rest. Vzz is the tensor's principal value of largest size. A coupling is the size of eQVzz/h, for the isotope's tabulated quadrupole moment Q (Stone, IAEA, INDC(NDS)-0833, 2021, and for Bi arXiv:2503.19488). A site's number counts its element's sites in the structure's order. The gradients are calculated with harder PAW data than usual, which can change the gradients at elements other than Bi by about a tenth.", "Spin–orbit coupling is left out, which can move the gradients at and beside Bi. In our tests it moved some heavy elements' by next to nothing, and Bi's in Bi₂Se₃ by over half.", "The gradients are those of the magnetic state, whose order, uneven filling of the orbitals or slight distortion can give a site a gradient or an asymmetry that the structure's symmetry forbids. Where it makes a site's atoms differ, the largest is given. An NQR line leaves out the hyperfine field of that order, which would split it.", "The remaining notes are on the crystal's structure and ground state.", "r²SCAN can give a metal moments that are too large, or that the real one lacks, and can choose the wrong order."], "caution": "Some of these results are doubtful; see the notes after them.", "values": {"sites": {"Sc1": {"Vzz_1e21_V_per_m2": -2.41, "asymmetry": 0.38, "isotope": "45Sc", "quadrupole_coupling_size_MHz": 12.8, "highest_NQR_line_MHz": 2.7}, "Sc2": {"Vzz_1e21_V_per_m2": 1.91, "asymmetry": 0.15, "isotope": "45Sc", "quadrupole_coupling_size_MHz": 10.1, "highest_NQR_line_MHz": 2.17}, "Si": {"Vzz_1e21_V_per_m2": -2.7, "asymmetry": 0.0}, "Bi": {"Vzz_1e21_V_per_m2": 2.28, "asymmetry": 0.0, "Vzz_axis": "along c", "isotope": "209Bi", "quadrupole_coupling_size_MHz": 23.3, "highest_NQR_line_MHz": 3.88}}}, "structure": {"cell": {"a": 7.647, "c": 4.107}, "sites": [["Sc", "3f", 0.3886, 0, 0], ["Sc", "3g", 0.7637, 0, 0.5], ["Si", "1a", 0, 0, 0], ["Bi", "2d", "1/3", "2/3", 0.5]], "relaxed_in": "r²SCAN", "starting_structure": "a calculated one from the Alexandria database"}, "ground_state": {"method": "r²SCAN", "program": "dft", "energy_above_hull_meV_per_atom": 1, "magnetic_order": "ferromagnetic", "kind_of_order_is_decided_in_this_method": false}, "notes_on_the_results": {"notes": ["By Löwdin's projections, Bi's p orbital along the axis of Vzz holds 1.36 electrons, and the two across it 1.37 each on average. These counts move charge from anions to cations, so they compare only between sites with like neighbours, and to about 0.03 electron. In our tests an imbalance of under 0.2 electron followed the gradient poorly.", "At Sc1, Sc2 and Si, a coarser mesh of k-points may change the gradient by up to a quarter, or by 0.04 × 10²¹ V/m² where it is small.", "The remaining notes are on the crystal's structure and ground state.", "The magnetic order is undecided, since the lowest states are too close to rank with confidence."]}, "run_times": {"this_property": ["r²SCAN single point with electric field gradients, 2 runs (9 atoms, spin-polarised, 800 eV cutoff): 2.2 min (1,296 k-points) and 3.9 min (2,420 k-points) on 16 vCPUs (AMD EPYC).", "r²SCAN single point (9 atoms, 576 k-points, spin-polarised): 2.8 min on 4 vCPUs (AMD EPYC).", "Together these used 1.8 vCPU-hours."]}}